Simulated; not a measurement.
{"molecule": "Mg(SiH3)2", "what": "The cross section and rate for the ionisation of bis(silyl)magnesium by electrons, with its polarisability, in the gas", "formula": "H6MgSi2", "ligands": {"SiH3": "silyl"}, "about": "Each species is calculated as one molecule in vacuum, in its lowest form found. Molecules are chosen to fill series, and some have never been made.", "series": ["The ions of M(SiH3)2, in the gas", "The ions of Mg(SiH3)X, in the gas", "The ions of MgX2, in the gas", "The ions of MgCp₂₋ₙ(SiH3)ₙ, in the gas", "The ions of Mg(SiH3)₂₋ₙClₙ, in the gas"], "method": {"structure": "The lowest form found of the neutral, a singlet, from starts that the learned potential OrbMol-v2 proposed. It was relaxed in ωB97X-D3(BJ), in PySCF.", "cross_section": "The binary-encounter-Bethe (BEB) model of Kim and Rudd (Phys. Rev. A 50, 3954), a formula with no fitted constant, on the binding and kinetic energies of Hartree–Fock orbitals from PySCF 2.15.1. Those are in def2-TZVP. The level with the largest share (95%) of the orbital that ωB97X-D3(BJ)'s ion lacks is moved to ωB97M-V's vertical ionisation energy, as is any that lies above that, and the others keep Hartree–Fock's energies, which are often too deep. The rates depend strongly on those levels, so they're rougher than the peak. It's the total over all the ions that a collision gives, but leaves out excitation followed by autoionisation. Orbitals of like energies are listed together. Atoms beyond Ne have that basis uncontracted, and SBKJC core potentials, after Huo and Kim (Chem. Phys. Lett. 319, 576). Ionisation from those cores is left out.", "on_G₀W₀'s_levels": "The same sum, on ωB97X-D3(BJ)'s orbitals in that basis, with their binding energies from PySCF's G₀W₀ (density-fitted, by analytic continuation), and with no level moved. Each estimates a band of the photoelectron spectrum, without spin–orbit coupling, though beyond about 20 eV a real band often breaks up into satellites. Levels that DFT puts deeper than 40 eV only keep DFT's energies, and are marked so. A level's make-up is Löwdin's, in the free atoms' orbitals.", "dipole_and_polarisability": "ωB97M-V without its VV10 term, in PySCF, with all electrons in x2c-TZVPPall and diffuse functions. The polarisability is the electronic part alone, from the dipole in small static fields."}, "checks_against_measurements": ["On 13 measured peak cross sections of main-group molecules (etchants, CO2 and halides of Si, Ga, Ge and Sn), BEB on Hartree–Fock's levels is off by a mean of 1.54 Å² (20.6%), and it misses the limits that were set beforehand (20% in values, 50% in their differences, and 85% of those with the right sign). Its mean signed error is -9.8%, and its largest is 3.71 Å². Its differences between related molecules are 38% off, and 10 of the 11 that are clearly not zero have the right sign. On those 13, BEB on G₀W₀'s levels is off by 22.7%, and misses the limits too. On 7 more (alcohols, oxides of nitrogen and C2H2), which are too few to judge, the two are off by 12.5% and 20.6%, or 16.1% and 19.5% with a rough value for SiMe4.", "The rates, and the cross sections away from the peak, aren't checked.", "On 240 measured photoelectron bands up to 20 eV, of 50 small closed-shell molecules with no metal (matched in order), G₀W₀ is off by a mean of 0.24 eV (1.6%) and at most 1.0 eV, which passes the limit of 3% that was set beforehand. On 58 measured first bands of closed shells, many with heavy atoms, G₀W₀ is off by a mean of 0.15 eV (1.3%) and at most 0.5 eV, which passes the limit of 3% that was set beforehand. Radicals' aren't checked.", "On 16 measured polarisabilities (of hydrides, halides, three metallocenes and OsO4), ωB97M-V is off by a mean of 0.31 Å³ (3.6%), which passes the limit of 6% that was set beforehand, as do its trends. It had no case like this one, so this counts as unchecked."], "vertical_ionisation_energy_eV": {"ωB97M-V": 8.48, "PBE0-D3(BJ)": 8.3, "r²SCAN-D4": 8.23, "B2GP-PLYP-D3(BJ)": 8.38, "CCSD(T)": 8.55}, "Hartree–Fock_orbitals_[binding_eV,kinetic_eV,electrons]": [[8.7, 11.2, 2, "moved to the ionisation energy"], [10.4, 8.5, 2], [12.6, 14.2, 8], [18.9, 8.4, 4]], "BEB_cross_section_Å²": {"10 eV": 0.512, "12 eV": 1.48, "15 eV": 3.83, "20 eV": 7.19, "30 eV": 11.1, "50 eV": 12.9, "70 eV": 12.5, "100 eV": 11.3, "200 eV": 8.04, "500 eV": 4.34, "1000 eV": 2.54}, "its_peak": {"eV": 52, "Å²": 12.9}, "BEB_rate_coefficient_for_Maxwellian_electrons_m³_per_s": {"kT = 2 eV": {"value": 7.9e-16, "with_the_methods'_highest_and_lowest_ionisation_energies": [7.6e-16, 8.9e-16]}, "kT = 3 eV": {"value": 5.2e-15, "with_the_methods'_highest_and_lowest_ionisation_energies": [5.1e-15, 5.6e-15]}, "kT = 5 eV": {"value": 2.8e-14, "with_the_methods'_highest_and_lowest_ionisation_energies": [2.7e-14, 2.9e-14]}, "kT = 10 eV": {"value": 1.2e-13, "with_the_methods'_highest_and_lowest_ionisation_energies": [1.2e-13, 1.2e-13]}}, "on_G₀W₀'s_levels": {"G₀W₀_levels_[binding_eV,kinetic_eV,electrons,make-up]": [[8.7, 11.4, 2, "77% Si 3p"], [10.3, 8.5, 2, "55% Si 3p, 30% Mg 3s"], [12.1, 14.1, 8, "58% H 1s, 39% Si 3p"], [17.2, 8.3, 4, "53% Si 3s, 43% H 1s"]], "BEB_cross_section_Å²": {"10 eV": 0.41, "12 eV": 1.39, "15 eV": 4.12, "20 eV": 7.79, "30 eV": 11.8, "50 eV": 13.6, "70 eV": 13.2, "100 eV": 11.8, "200 eV": 8.4, "500 eV": 4.52, "1000 eV": 2.65}, "its_peak": {"eV": 51, "Å²": 13.6}, "BEB_rate_coefficient_for_Maxwellian_electrons_m³_per_s": {"kT = 2 eV": 7.8e-16, "kT = 3 eV": 5.3e-15, "kT = 5 eV": 2.9e-14, "kT = 10 eV": 1.3e-13}, "agreement": "Its first level, at 8.70 eV, is 2% above ωB97M-V's vertical ionisation energy. Its peak is 6% above that on Hartree–Fock's levels, and its rate at kT = 3 eV is 4% above theirs."}, "in_ωB97M-V": {"dipole_moment_D": 0.0, "mean_polarisability_Å³": 15.6}, "atoms_in_ωB97X-D3(BJ)_Å": "Mg 0.000 0.000 0.000; Si -0.206 -2.504 -0.491; H -0.996 -3.237 0.541; H 1.115 -3.196 -0.556; H -0.877 -2.790 -1.793; Si 0.206 2.504 0.491; H -1.070 3.247 0.275; H 1.221 3.185 -0.366; H 0.607 2.791 1.900", "run_times": ["ωB97X-D3(BJ) relaxations of a neutral species, with its vibrations, and its single points in four functionals and with spin–orbit coupling, and its ions at that structure, its Hartree–Fock orbitals and its dipole in small fields, in PySCF (9 atoms): 305 s on 4 vCPUs (Intel Xeon).", "ωB97X-D3(BJ) single points of a neutral and its cation, with the neutral's Hartree–Fock orbitals and G0W0 levels, in PySCF (9 atoms): 29 s on 4 vCPUs (AMD EPYC)."]}